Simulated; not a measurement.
{"series": "Gases in hydrogenated amorphous silicon carbonitride (SiCN:H) with 39% H", "what_changes": "the gas", "about": "These values are gathered from the members' own records, and the series may have further members that aren't given here. A pair of members is compared in the methods that have both. The methods disagree on it if two put it in opposite orders, each by more than any stated margin, and it's otherwise too close to tell if one is within that margin. Signs are counted likewise. A percentage is null where the mean size is within the margin. Agreement between methods doesn't show that they're right.", "quantities": [{"quantity": "the energy of solution at the lowest site, above the free gas, in eV", "methods_and_checks": ["Plane-wave PAW DFT in VASP 6.6.1, at Γ, as medians over up to five periodic amorphous cells of about 100 to 150 atoms, each with one whole, neutral molecule or atom of the gas. The cells were quenched by a learned potential, or built by bond switching with an assumed chemistry, and then relaxed by DFT. A learned potential proposed the sites and paths, with N₂ standing in for O₂ and NO, and r²SCAN+rVV10 converged those that decide. The other methods are single points at its structures, and r²SCAN alone lacks long-range dispersion. There is no zero-point or thermal term. Only the whole gas is followed. One that reacts with a film may be held more tightly, or pass through in another form, which these values leave out. r²SCAN+rVV10's medians, with zero-point energy, were compared with measurements by marks that were set beforehand. For He, Ne, H₂, O₂, Ar and N₂ in plain, melt-quenched amorphous SiO₂ they're 0.07 eV from silica glass's heats of solution on average, and five bind too strongly. That passes the mark of 0.1 eV, but is 64% of their mean size, so it shows little more than that they're small. SiO₂ of ordinary density that was built by bond switching does the same. No other member was checked."], "members": [{"member": "He", "note": "In 5 of 5 cells, r²SCAN+rVV10 gives -0.03, -0.03, -0.03, -0.02 and -0.03.", "r²SCAN+rVV10": -0.03, "rev-vdW-DF2": -0.05, "PBE0-D3(BJ)": -0.04, "r²SCAN": 0.0}, {"member": "Ne", "note": "In 5 of 5 cells, r²SCAN+rVV10 gives -0.12, -0.15, -0.13, -0.12 and -0.13.", "rev-vdW-DF2": -0.09, "PBE0-D3(BJ)": -0.07, "r²SCAN": -0.05}, {"member": "Ar", "note": "In 5 of 5 cells, r²SCAN+rVV10 gives -0.24, -0.24, -0.11, -0.15 and -0.26.", "r²SCAN+rVV10": -0.24, "r²SCAN": -0.04}, {"member": "Kr", "note": "In 5 of 5 cells, r²SCAN+rVV10 gives -0.29, -0.26, -0.03, -0.13 and -0.33.", "rev-vdW-DF2": -0.23, "r²SCAN": -0.01}, {"member": "Xe", "note": "In 5 of 5 cells, r²SCAN+rVV10 gives -0.35, -0.23, 0.21, -0.07 and -0.39.", "r²SCAN+rVV10": -0.23, "r²SCAN": 0.12}, {"member": "H₂", "note": "In 5 of 5 cells, r²SCAN+rVV10 gives -0.10, -0.14, -0.12, -0.10 and -0.12.", "r²SCAN+rVV10": -0.12, "PBE0-D3(BJ)": -0.16, "r²SCAN": -0.03}, {"member": "HF", "note": "In 5 of 5 cells, r²SCAN+rVV10 gives -0.74, -0.79, -0.80, -0.82 and -0.86. Doubts: the gas sometimes reacted with the film in the learned potential.", "r²SCAN+rVV10": -0.8, "PBE0-D3(BJ)": -0.7}, {"member": "H₂O", "note": "In 5 of 5 cells, r²SCAN+rVV10 gives -0.47, -0.58, -0.67, -0.61 and -0.74. Doubts: the gas sometimes reacted with the film in the learned potential.", "r²SCAN+rVV10": -0.61, "rev-vdW-DF2": -0.54}, {"member": "NH₃", "note": "In 5 of 5 cells, r²SCAN+rVV10 gives -0.45, -0.52, -0.61, -1.29 and -0.58.", "r²SCAN+rVV10": -0.58, "r²SCAN": -0.35}, {"member": "CH₄", "note": "In 5 of 5 cells, r²SCAN+rVV10 gives -0.32, -0.29, -0.22, -0.20 and -0.36.", "r²SCAN+rVV10": -0.29, "rev-vdW-DF2": -0.28, "r²SCAN": -0.05}, {"member": "CO", "note": "In 5 of 5 cells, r²SCAN+rVV10 gives -0.28, -0.31, -0.19, -0.22 and -0.37. Doubts: the gas sometimes reacted with the film in the learned potential.", "r²SCAN+rVV10": -0.28, "rev-vdW-DF2": -0.29, "r²SCAN": -0.08}, {"member": "N₂", "note": "In 5 of 5 cells, r²SCAN+rVV10 gives -0.25, -0.26, -0.11, -0.16 and -0.30.", "r²SCAN+rVV10": -0.25, "rev-vdW-DF2": -0.24, "r²SCAN": -0.04}, {"member": "NO", "note": "In 5 of 5 cells, r²SCAN+rVV10 gives -0.30, -0.36, -0.28, -0.30 and -0.41.", "rev-vdW-DF2": -0.31, "PBE0-D3(BJ)": -0.25, "r²SCAN": -0.12}, {"member": "O₂", "note": "In 5 of 5 cells, r²SCAN+rVV10 gives -0.26, -0.28, -0.21, -0.23 and -0.29.", "rev-vdW-DF2": -0.25, "r²SCAN": -0.08}, {"member": "HCl", "note": "In 5 of 5 cells, r²SCAN+rVV10 gives -0.47, -0.61, -0.38, -0.39 and -0.48. Doubts: the gas sometimes reacted with the film in DFT, and often in the learned potential.", "r²SCAN+rVV10": -0.47, "PBE0-D3(BJ)": -0.47, "r²SCAN": -0.23}, {"member": "CO₂", "note": "In 5 of 5 cells, r²SCAN+rVV10 gives -0.43, -0.47, -0.39, -0.37 and -0.56. Doubts: the gas sometimes reacted with the film in the learned potential."}, {"member": "Cl₂", "note": "In 5 of 5 cells, r²SCAN+rVV10 gives -0.48, -0.38, 0.21, -0.47 and -0.99. Doubts: the gas sometimes reacted with the film in DFT, and often in the learned potential; the gas is partly an ion.", "r²SCAN+rVV10": -0.47, "PBE0-D3(BJ)": -0.35, "r²SCAN": -0.04}]}, {"quantity": "the barrier to permeation, which is the highest energy on the lowest endless path minus the free gas's, in eV", "methods_and_checks": ["Plane-wave PAW DFT in VASP 6.6.1, at Γ, as medians over up to five periodic amorphous cells of about 100 to 150 atoms, each with one whole, neutral molecule or atom of the gas. The cells were quenched by a learned potential, or built by bond switching with an assumed chemistry, and then relaxed by DFT. A learned potential proposed the sites and paths, with N₂ standing in for O₂ and NO, and r²SCAN+rVV10 converged those that decide. The other methods are single points at its structures, and r²SCAN alone lacks long-range dispersion. There is no zero-point or thermal term. Only the whole gas is followed. One that reacts with a film may be held more tightly, or pass through in another form, which these values leave out. r²SCAN+rVV10's medians, with zero-point energy, were compared with measurements by marks that were set beforehand. Plain, melt-quenched amorphous SiO₂ passes, against silica glass. For He, Ne, H₂, O₂, Ar and N₂ the barriers to diffusion are off by 0.11 eV (14%) on average, and the permeabilities, at 200 to 1,000 °C, by a factor of 5. With Kr too, the permeabilities' activation energies are off by 0.16 eV (19%). Ar's barriers are too high, and O₂'s and N₂'s too low. SiO₂ of ordinary density that was built by bond switching is too open: its permeabilities are about 30 times too high, and their activation energies just miss their mark of 25%. A looser set of four barriers to diffusion, whose real films may differ from these cells, is off by 44%, and misses its mark of 35%. He's in amorphous ZrSiO₄ is within 1%, and water's is too low by under 10% in SiO₂ and by about a quarter in porous SiCOH, but H₂'s in hydrogenated carbon is six times too high. Against membranes that probably have pores or defects, with no mark, the activation energies of He and H₂ in SiC:H are six to eight times too high, and in the most methylated SiCOH, He's is about 20% too high and CO₂'s a third of the measured one. So a deposited film may pass a gas far more easily than these cells do. No other member was checked."], "members": [{"member": "He", "note": "In 5 of 5 cells, r²SCAN+rVV10 gives 0.05, 0.14, 0.12, 0.09 and 0.42.", "r²SCAN+rVV10": 0.12, "PBE0-D3(BJ)": 0.09, "r²SCAN": 0.16}, {"member": "Ne", "note": "In 5 of 5 cells, r²SCAN+rVV10 gives 0.00, 0.15, 0.11, 0.07 and 0.66.", "r²SCAN+rVV10": 0.11, "PBE0-D3(BJ)": 0.16}, {"member": "Ar", "note": "In 5 of 5 cells, r²SCAN+rVV10 gives 0.20, 0.63, 0.60, 0.60 and 1.73.", "rev-vdW-DF2": 0.7, "PBE0-D3(BJ)": 0.58}, {"member": "Kr", "note": "In 5 of 5 cells, r²SCAN+rVV10 gives 0.30, 0.92, 0.92, 0.93 and 2.25.", "rev-vdW-DF2": 1.0, "PBE0-D3(BJ)": 0.84, "r²SCAN": 1.2}, {"member": "Xe", "note": "In 5 of 5 cells, r²SCAN+rVV10 gives 0.50, 1.46, 1.52, 1.43 and 3.11.", "r²SCAN+rVV10": 1.46, "rev-vdW-DF2": 1.55, "PBE0-D3(BJ)": 1.25, "r²SCAN": 1.8}, {"member": "H₂", "note": "In 5 of 5 cells, r²SCAN+rVV10 gives 0.04, 0.21, 0.14, 0.08 and 0.65. Doubts: a relaxation failed.", "rev-vdW-DF2": 0.16, "PBE0-D3(BJ)": 0.07, "r²SCAN": 0.22}, {"member": "HF", "note": "In 5 of 5 cells, r²SCAN+rVV10 gives -0.20, 0.00, -0.19, -0.28 and 0.45. Doubts: the gas sometimes reacted with the film in the learned potential; a lower path may have been missed; a cell's value is only a lower bound; a relaxation failed; a cell's highest top wasn't reached.", "r²SCAN+rVV10": -0.19, "rev-vdW-DF2": -0.1, "PBE0-D3(BJ)": -0.1, "r²SCAN": -0.04}, {"member": "H₂O", "note": "In 5 of 5 cells, r²SCAN+rVV10 gives -0.19, 0.14, -0.02, -0.20 and 0.78. Doubts: the gas sometimes reacted with the film in the learned potential.", "rev-vdW-DF2": 0.09, "PBE0-D3(BJ)": 0.01, "r²SCAN": 0.17}, {"member": "NH₃", "note": "Doubts: a lower path may have been missed.", "PBE0-D3(BJ)": 0.17}, {"member": "CH₄", "note": "In 5 of 5 cells, r²SCAN+rVV10 gives 0.21, 0.78, 0.66, 0.69 and 1.80. Doubts: a cell's value may be too low.", "PBE0-D3(BJ)": 0.59, "r²SCAN": 0.96}, {"member": "CO", "note": "In 5 of 5 cells, r²SCAN+rVV10 gives 0.06, 0.41, 0.37, 0.32 and 1.31. Doubts: the gas sometimes reacted with the film in the learned potential; a lower path may have been missed.", "PBE0-D3(BJ)": 0.31}, {"member": "N₂", "note": "In 5 of 5 cells, r²SCAN+rVV10 gives 0.12, 0.48, 0.45, 0.50 and 1.44. Doubts: a lower path may have been missed.", "rev-vdW-DF2": 0.58, "PBE0-D3(BJ)": 0.46, "r²SCAN": 0.7}, {"member": "NO", "note": "Doubts: a cell's value is only a lower bound.", "r²SCAN+rVV10": 0.16, "r²SCAN": 0.4}, {"member": "O₂", "r²SCAN+rVV10": 0.22, "PBE0-D3(BJ)": 0.32}, {"member": "HCl", "note": "In 5 of 5 cells, r²SCAN+rVV10 gives 0.06, 0.66, 0.66, 0.56 and 1.69. Doubts: the gas sometimes reacted with the film in DFT, and often in the learned potential; a relaxation failed; in DFT the gas reacts on its path; a cell's value may be too low.", "r²SCAN": 0.91}, {"member": "CO₂", "note": "Doubts: the gas sometimes reacted with the film in the learned potential.", "rev-vdW-DF2": 0.32, "PBE0-D3(BJ)": 0.22, "r²SCAN": 0.47}]}, {"quantity": "the barrier to diffusion, which is the highest energy on the lowest endless path minus the lowest site's, in eV", "methods_and_checks": ["Plane-wave PAW DFT in VASP 6.6.1, at Γ, as medians over up to five periodic amorphous cells of about 100 to 150 atoms, each with one whole, neutral molecule or atom of the gas. The cells were quenched by a learned potential, or built by bond switching with an assumed chemistry, and then relaxed by DFT. A learned potential proposed the sites and paths, with N₂ standing in for O₂ and NO, and r²SCAN+rVV10 converged those that decide. The other methods are single points at its structures, and r²SCAN alone lacks long-range dispersion. There is no zero-point or thermal term. Only the whole gas is followed. One that reacts with a film may be held more tightly, or pass through in another form, which these values leave out. r²SCAN+rVV10's medians, with zero-point energy, were compared with measurements by marks that were set beforehand. Plain, melt-quenched amorphous SiO₂ passes, against silica glass. For He, Ne, H₂, O₂, Ar and N₂ the barriers to diffusion are off by 0.11 eV (14%) on average, and the permeabilities, at 200 to 1,000 °C, by a factor of 5. With Kr too, the permeabilities' activation energies are off by 0.16 eV (19%). Ar's barriers are too high, and O₂'s and N₂'s too low. SiO₂ of ordinary density that was built by bond switching is too open: its permeabilities are about 30 times too high, and their activation energies just miss their mark of 25%. A looser set of four barriers to diffusion, whose real films may differ from these cells, is off by 44%, and misses its mark of 35%. He's in amorphous ZrSiO₄ is within 1%, and water's is too low by under 10% in SiO₂ and by about a quarter in porous SiCOH, but H₂'s in hydrogenated carbon is six times too high. Against membranes that probably have pores or defects, with no mark, the activation energies of He and H₂ in SiC:H are six to eight times too high, and in the most methylated SiCOH, He's is about 20% too high and CO₂'s a third of the measured one. So a deposited film may pass a gas far more easily than these cells do. No other member was checked."], "members": [{"member": "He", "note": "In 5 of 5 cells, r²SCAN+rVV10 gives 0.08, 0.17, 0.15, 0.11 and 0.45.", "r²SCAN+rVV10": 0.15, "rev-vdW-DF2": 0.17, "r²SCAN": 0.15}, {"member": "Ne", "note": "In 5 of 5 cells, r²SCAN+rVV10 gives 0.12, 0.29, 0.24, 0.19 and 0.79.", "r²SCAN+rVV10": 0.24, "rev-vdW-DF2": 0.28, "PBE0-D3(BJ)": 0.23, "r²SCAN": 0.24}, {"member": "Ar", "note": "In 5 of 5 cells, r²SCAN+rVV10 gives 0.44, 0.87, 0.71, 0.75 and 1.99.", "r²SCAN+rVV10": 0.75, "rev-vdW-DF2": 0.83, "PBE0-D3(BJ)": 0.7, "r²SCAN": 0.76}, {"member": "Kr", "rev-vdW-DF2": 1.03, "r²SCAN": 1.07}, {"member": "Xe", "note": "In 5 of 5 cells, r²SCAN+rVV10 gives 0.85, 1.69, 1.31, 1.50 and 3.50.", "r²SCAN+rVV10": 1.5, "rev-vdW-DF2": 1.41, "PBE0-D3(BJ)": 1.4, "r²SCAN": 1.52}, {"member": "H₂", "note": "In 5 of 5 cells, r²SCAN+rVV10 gives 0.15, 0.34, 0.26, 0.17 and 0.77. Doubts: a relaxation failed.", "rev-vdW-DF2": 0.29, "PBE0-D3(BJ)": 0.22}, {"member": "HF", "note": "In 5 of 5 cells, r²SCAN+rVV10 gives 0.54, 0.79, 0.61, 0.54 and 1.31. Doubts: the gas sometimes reacted with the film in the learned potential; a lower path may have been missed; a cell's value is only a lower bound; a relaxation failed; a cell's highest top wasn't reached.", "r²SCAN+rVV10": 0.61}, {"member": "H₂O", "note": "In 5 of 5 cells, r²SCAN+rVV10 gives 0.28, 0.73, 0.64, 0.41 and 1.51. Doubts: the gas sometimes reacted with the film in the learned potential.", "r²SCAN+rVV10": 0.64, "rev-vdW-DF2": 0.68}, {"member": "NH₃", "note": "In 5 of 5 cells, r²SCAN+rVV10 gives 0.43, 0.90, 0.82, 1.38 and 1.75. Doubts: a lower path may have been missed.", "rev-vdW-DF2": 0.98, "PBE0-D3(BJ)": 0.86, "r²SCAN": 0.88}, {"member": "CH₄", "note": "Doubts: a cell's value may be too low.", "rev-vdW-DF2": 0.99, "PBE0-D3(BJ)": 0.81, "r²SCAN": 0.91}, {"member": "CO", "note": "In 5 of 5 cells, r²SCAN+rVV10 gives 0.34, 0.72, 0.56, 0.54 and 1.68. Doubts: the gas sometimes reacted with the film in the learned potential; a lower path may have been missed.", "rev-vdW-DF2": 0.61}, {"member": "N₂", "note": "In 5 of 5 cells, r²SCAN+rVV10 gives 0.37, 0.74, 0.56, 0.65 and 1.74. Doubts: a lower path may have been missed.", "rev-vdW-DF2": 0.7}, {"member": "NO", "note": "In 5 of 5 cells, r²SCAN+rVV10 gives 0.24, 0.62, 0.42, 0.46 and 1.42. Doubts: a cell's value is only a lower bound.", "r²SCAN+rVV10": 0.46, "rev-vdW-DF2": 0.55, "r²SCAN": 0.47}, {"member": "O₂", "note": "In 5 of 5 cells, r²SCAN+rVV10 gives 0.27, 0.52, 0.42, 0.43 and 1.34."}, {"member": "HCl", "note": "Doubts: the gas sometimes reacted with the film in DFT, and often in the learned potential; a relaxation failed; in DFT the gas reacts on its path; a cell's value may be too low.", "PBE0-D3(BJ)": 0.99}, {"member": "CO₂", "note": "In 5 of 5 cells, r²SCAN+rVV10 gives 0.33, 0.66, 0.65, 0.50 and 1.70. Doubts: the gas sometimes reacted with the film in the learned potential.", "rev-vdW-DF2": 0.7, "PBE0-D3(BJ)": 0.59}]}]}